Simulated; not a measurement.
{"formula": "BiAl(PO4)2", "space_group": "C2/m", "property": "refractive index and optical absorption", "method": {"name": "r²SCAN with spin–orbit coupling, by independent particles, with the shift that would give HSE06's gap without the coupling, and without excitons, local fields or phonons", "program": "dft", "known_error": "In our tests it missed 15 measured gaps of compounds of Tl, Pb or Bi by 0.4 eV on average, mostly too low, and eight refractive indices were 4% too high."}, "notes": ["Each transition is smeared by 0.1 eV, which limits how well an onset is placed.", "The remaining notes are on the crystal's structure and ground state.", "With spin–orbit coupling a gap in r²SCAN is usually too narrow, so it needn't be nearer the real one than the gap without."], "structure": {"cell": {"a": 7.886, "b": 5.163, "c": 6.901, "beta": 92.34}, "sites": [["Bi", "2a", 0, 0, 0], ["Al", "2c", 0, 0, 0.5], ["P", "4i", 0.3592, 0, 0.7198], ["O", "4i", 0.2253, 0, 0.5594], ["O", "4i", 0.2951, 0, 0.9269], ["O", "8j", 0.0282, 0.2534, 0.2973]], "relaxed_in": "r²SCAN", "starting_structure": "a calculated one from the Alexandria database"}, "values": {"refractive_index_at_long_wavelengths": 1.85, "electronic_permittivity": 3.42, "refractive_index_at_589_nm": 1.89, "refractive_index_at_589_nm_by_polarisation": {"along b": 1.85, "nearly perpendicular to the bc plane": 1.88, "at 8° from c": 1.93}, "birefringence_at_long_wavelengths": 0.08, "birefringence_at_589_nm": 0.084, "abbe_number": 32, "onset_of_direct_absorption_at_1_per_μm_eV": 4.61, "onset_above_band_gap_eV": 0.23, "onset_of_direct_absorption_at_10_per_μm_eV": 4.79, "direct_absorption_at_589_nm_per_μm": 0, "efficiency_of_an_ideal_solar_cell_0.5_μm_thick_by_direct_absorption_percent": 0.0}, "ground_state": {"method": "r²SCAN", "program": "dft", "energy_above_hull_meV_per_atom": 24, "magnetic_order": "none"}, "notes_on_the_results": {"notes": ["Every transition is moved up by 1.07 eV, which without the coupling would make the least direct gap 5.43 eV, as in HSE06. The coupling narrows r²SCAN's least direct gap by 0.93 eV, to 3.44 eV, which the shift makes 4.51 eV. It narrows r²SCAN's band gap by 0.79 eV, and the same change turns the 5.17 eV in HSE06 into 4.38 eV.", "The polarisations' onsets lie close together: their spread, from where one reaches 1 per μm to where all do, is 0.06 eV.", "Up to 12 eV, the mean ε₂, smoothed, has peaks of 2.7 at 5.0 eV, 3.6 at 7.1 eV and 2.8 at 8.5 eV.", "Without the coupling, by the same functional and shift, absorption would reach 1 per μm at 5.53 eV, which is 0.36 eV above its band gap of 5.17 eV; the spread between polarisations would be 0.15 eV; the index at 589 nm would be 1.85; the Abbe number would be 43.3; a film's efficiency would be 0.0%.", "The remaining notes are on the crystal's structure and ground state.", "Without spin–orbit coupling, a wide gap in r²SCAN of an oxide of Bi is typically within about 10% of the measured edge of absorption."]}, "run_times": {"this_property": ["r²SCAN single point (12 atoms, 75 k-points): 6 s on 4 vCPUs (AMD EPYC).", "HSE06 single point with band energies (12 atoms, 48 k-points, bands at 5 k-points): 14 s on 16 vCPUs (AMD EPYC).", "r²SCAN+SOC single point with band energies (12 atoms, 75 k-points, with a search for the band edges over many further k-points): 10 s on 16 vCPUs (AMD EPYC).", "r²SCAN+SOC single point with independent-particle optics (12 atoms, 180 k-points, 4,860-point k-mesh for the optics, 66 empty bands): 13 min on 32 vCPUs (AMD EPYC).", "r²SCAN single point with independent-particle optics (12 atoms, 180 k-points, 4,860-point k-mesh for the optics, 33 empty bands): 2.2 min on 16 vCPUs (AMD EPYC).", "r²SCAN single point with independent-particle optics (12 atoms, 128 k-points, 33 empty bands): 5.1 min on 4 vCPUs (AMD EPYC).", "Together these used 8.0 vCPU-hours."]}}